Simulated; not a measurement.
{"formula": "Rb2Pu2TiS6", "space_group": "C2/m", "property": "band gap", "method": {"name": "HSE06, without phonons or spin–orbit coupling", "program": "dft", "known_error": "We have no test on such magnets, and in our tests on four magnetic dioxides of actinides HSE06 missed the measured gap by 0.3 eV on average."}, "notes": ["The least direct gap is taken within one spin.", "HSE06 with spin–orbit coupling isn't set up here for magnets.", "Spin–orbit coupling, which is left out, splits a partly filled f shell, and may change this gap markedly.", "Coordinates of k are in the reciprocal axes of the conventional cell.", "The remaining notes are on the crystal's structure and ground state.", "A partly filled 5f shell has several states in r²SCAN, and a calculation can end in one that is up to 0.1 eV per atom above the lowest, with another gap and another ranking of the magnetic orders.", "r²SCAN puts the filled 5f levels of plutonium too high and the empty ones too low, so the real gap may be much wider than r²SCAN's.", "The ground state's two gaps alone don't show whether spin–orbit coupling has inverted the bands.", "r²SCAN+rVV10 can choose the wrong magnetic order, or give one to a crystal that really has none."], "caution": "The crystal's structure or ground state is in some doubt; see the notes after the results.", "structure": {"cell": {"a": 6.865, "b": 11.608, "c": 8.04, "beta": 107}, "sites": [["Rb", "4g", 0, 0.1725, 0], ["Pu", "4h", 0, 0.3331, 0.5], ["Ti", "2c", 0, 0, 0.5], ["S", "4i", 0.2356, 0, 0.3174], ["S", "8j", 0.217, 0.1512, 0.6855]], "relaxed_in": "r²SCAN+rVV10", "starting_structure": "a calculated one from the Alexandria database"}, "values": {"band_gap_eV": 1.07, "gap_type": "indirect", "valence_top_at": "Γ", "conduction_bottom_at": "zone-boundary point k = (0, 1, 0)", "least_direct_gap_eV": 1.42, "least_direct_gap_at": "Γ", "band_gap_with_spin_orbit_eV": null}, "ground_state": {"method": "r²SCAN+rVV10", "program": "dft", "energy_above_hull_meV_per_atom": 59, "band_gap_eV": 0.07, "band_gap_with_spin_orbit_eV": 0.12, "magnetic_order": "ferromagnetic", "kind_of_order_is_decided_in_this_method": false}, "notes_on_the_results": {"notes": ["Both edges belong to the majority spin.", "The remaining notes are on the crystal's structure and ground state.", "The ground state's moments on plutonium are the spins alone, without the orbital moments that spin–orbit coupling brings. The real moments on plutonium, and their order, may be quite different, or they may vanish.", "The magnetic order is undecided, since the lowest states are too close to rank with confidence."]}, "run_times": {"this_property": ["HSE06 single point with band energies, 2 runs (11 atoms, 3×3×3 k-mesh, bands at 7 k-points, spin-polarised): 3.2 to 7.1 min each on 16 vCPUs (Intel Xeon).", "PBEsol+U single point, 2 runs (11 atoms, 12 k-points, spin-polarised): 16 s to 2.5 min each on 4 vCPUs (Intel Xeon).", "PBEsol+U search for the lowest filling of the orbitals (11 atoms, 12 k-points, spin-polarised, light settings): 91 s on 4 vCPUs (Intel Xeon).", "Together these used 3.0 vCPU-hours."]}}